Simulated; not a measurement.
{"formula": "Mg2B2O5", "space_group": "P-1", "property": "point defect", "of": {"defect": "Cl on O's site", "site": ["O", "2i", 0.2708, 0.7249, 0.5053]}, "method": {"name": "HSE06 supercell at one k-point, with the atoms held where r²SCAN left them after a search in PBEsol, and corrected for its size", "program": "VASP 6.6.1, with our DFT code for the band gap and the permittivities, and pydefect 0.10.1 for the correction", "known_error": "Twenty donors' levels were 0.13 eV from measured ones on average, but the eight deeper than 0.1 eV were 0.3 off and the worst 1.2."}, "notes": ["Only the nearest neighbours are listed, so longer bonds may be left out.", "The remaining notes are on the crystal's structure and ground state.", "The gap in r²SCAN is typically 20 to 30% too narrow, by our tests."], "caution": "Some of these results are doubtful; see the notes after them.", "structure": {"cell": {"a": 3.111, "b": 6.162, "c": 9.202, "alpha": 104.43, "beta": 90.26, "gamma": 92.08}, "sites": [["Mg", "2i", 0.2313, 0.2098, 0.3543], ["Mg", "2i", 0.2657, 0.6271, 0.8973], ["B", "2i", 0.1644, 0.1205, 0.8308], ["B", "2i", 0.1995, 0.6817, 0.3569], ["O", "2i", 0.0632, 0.8618, 0.3001], ["O", "2i", 0.2357, 0.3042, 0.9466], ["O", "2i", 0.2416, 0.4775, 0.2583], ["O", "2i", 0.2708, 0.7249, 0.5053], ["O", "2i", 0.2771, 0.9069, 0.8197]], "relaxed_in": "r²SCAN", "starting_structure": "a measured one from the Crystallography Open Database"}, "values": {"host_band_gap_eV": 7.17, "stable_charges": [1, -1], "transition_levels": [{"charges": "+1/-1", "above_valence_band_eV": 4.67, "below_conduction_band_eV": 2.5}]}, "ground_state": {"method": "r²SCAN", "program": "our DFT code", "energy_above_hull_meV_per_atom": 0, "magnetic_order": "none"}, "notes_on_the_results": {"notes": ["Charges from +1 to −1 were calculated, in a supercell of 108 atoms whose images lie 10.3 Å apart. There, at one mean-value k-point, away from Γ, VASP relaxed twelve defect structures with PBEsol, and then, with r²SCAN, the best at each charge that the defect held. A relaxation stops, often at its first step in the second functional, once it is predicted to gain under 4 meV more in the first or 8 meV in the second, and that gain is counted. One that runs out of steps may have up to 50 meV left. The size correction (after Kumagai and Oba) uses a static permittivity of 6.2 to 7.3 by axis. Of three sites it is on the one that is lowest at a charge of +1, by 0.60 and 0.79 eV in PBEsol. Its other charges were started only there, and on another site its levels may differ. Of the five sites that O has, only three were calculated.", "VASP then ran HSE06 on three of the defect's structures and on the perfect cell, with the atoms held. Those are the states that were stable in r²SCAN or might become so, and the hybrid hasn't tested any other charge. The valence-band top is the perfect cell's highest level, moved by r²SCAN's step from its k-point to the true top, and the gap of 7.2 eV is HSE06's by our DFT code.", "As the Fermi level rises through the gap, the defect's charge goes from +1 to −1. (+1/−1) lies 4.67 eV above the valence-band top and 2.50 eV below the conduction-band bottom. It takes more than one electron at once (negative U), and there the charge 0 lies 0.47 eV higher.", "Counting from the valence-band top, the study from r²SCAN's energies, in the same gap, has (+1/−1) at 4.69 eV.", "At a charge of +1, it has 1 B at 1.79 Å and 2 Mg at 2.28 to 2.36 Å, where O had 1 B at 1.34 Å and 2 Mg at 1.98 to 2.02 Å. At a charge of −1, it has 1 B at 2.09 Å and 2 Mg at 2.25 to 2.34 Å, where O had 1 B at 1.34 Å and 2 Mg at 1.98 to 2.02 Å, and one B atom has moved 0.9 Å away from the defect's site.", "HSE06 often makes so wide a gap too narrow, by a few tenths of an eV or, in the widest, by over 2 eV, so levels may lie further from one edge or both than is given, and one just inside the true gap may be missed."]}, "run_times": {"this_property": ["Our DFT code, r²SCAN single point (18 atoms, 60 k-points): 12 s on 4 vCPUs (AMD EPYC).", "Our DFT code, HSE06 single point with band energies (18 atoms, 30 k-points, bands at 1 k-point): 47 s on 16 vCPUs (AMD EPYC).", "Our DFT code, r²SCAN single point with band energies (18 atoms, 120 k-points, bands at 4 k-points): 9 s on 16 vCPUs (AMD EPYC).", "Our DFT code, r²SCAN DFPT Γ-point phonons, permittivity and Born charges with their ground state (18 atoms, 60 k-points, further k-points of its own for the field's response): 32 s on 16 vCPUs (AMD EPYC).", "pydefect, finite-size charge corrections, 13 runs: 2 to 4 s each on 4 vCPUs (AMD EPYC), summing to 38 s.", "Its runs, timed or not, include those on the perfect crystal, and the semilocal search for the defect's structures."]}}